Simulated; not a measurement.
{"formula": "Ti3Nb3GeSi2", "space_group": "P-62m", "property": "plasma frequency and Fermi velocity", "method": {"name": "r²SCAN", "program": "The DFT code and BoltzTraP2 26.3.1", "known_error": "In our tests on 28 metals, its plasma frequencies missed the measured ones by 13% in the median and were mostly too high, most of all in the magnets Fe and FeSn, at 1.7 and 2.6 times the measured."}, "notes": ["BoltzTraP2 interpolated the bands from 140 irreducible k-points. The sums over the Fermi surface are at 300 K, without spin–orbit coupling. The plasma frequency is Drude's, unscreened. All electrons are taken to have one mean free path λ, which isn't calculated. Correlations that make electrons heavier are left out."], "structure": {"cell": {"a": 6.85, "c": 3.557}, "sites": [["Ti", "3f", 0.258, 0, 0], ["Nb", "3g", 0.5824, 0, 0.5], ["Ge", "1b", 0, 0, 0.5], ["Si", "2c", "1/3", "2/3", 0]], "relaxed_in": "r²SCAN", "starting_structure": "a calculated one from the Open Quantum Materials Database"}, "values": {"plasma_frequency_eV": 2.13, "rms_fermi_velocity_1e5_m_per_s": 2.23, "resistivity_times_mean_free_path_1e-16_ohm_m2": 25.4, "lowest_plasma_frequency_eV": 1.94, "highest_plasma_frequency_eV": 2.22, "resistivity_times_mean_free_path_along_best_axis_1e-16_ohm_m2": 23.3, "resistivity_times_mean_free_path_along_worst_axis_1e-16_ohm_m2": 31.0}, "ground_state": {"method": "r²SCAN", "program": "dft", "energy_above_hull_meV_per_atom": 19, "magnetic_order": "none"}, "notes_on_the_results": {"notes": ["The plasma frequency is 2.22 eV in the ab plane and 1.94 along c, with a root mean square of 2.13. On their own k-mesh, these sums have 0.56 states per eV and atom at the Fermi level.", "The resistivity times λ is 23.3 × 10⁻¹⁶ Ω m² in the ab plane and 31.0 along c, with a harmonic mean of 25.4."]}, "run_times": {"this_property": ["r²SCAN single point with band energies, 2 runs (9 atoms, 396 k-points): 15 s (bands at 56 k-points) and 21 s (bands at 140 k-points) on 4 vCPUs (AMD EPYC).", "r²SCAN single point with band energies (9 atoms, 396 k-points, bands at 320 k-points): 19 s on 16 vCPUs (AMD EPYC).", "BoltzTraP2, band interpolation and Boltzmann transport, 2 runs (9 atoms, 6 bands): 5 s (56 irreducible k-points) and 5 s (140 irreducible k-points) on 4 vCPUs (AMD EPYC).", "Together these used 8.1 vCPU-minutes."]}}